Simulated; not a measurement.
{"series": "Wet etching by HF, with 3 further water molecules: Ge–GeH₃, with GeH₃ or OGeH₃ on the centre", "what_changes": "the number of OGeH₃ groups on the centre", "about": "These values are gathered from the members' own records, and the series may have further members that aren't given here. A pair of members is compared in the methods that have both. The methods disagree on it if two put it in opposite orders, each by more than any stated margin, and it's otherwise too close to tell if one is within that margin. Signs are counted likewise. A percentage is null where the mean size is within the margin. Agreement between methods doesn't show that they're right.", "quantities": [{"quantity": "the free-energy barrier at 25 °C, in kJ/mol, as the largest rise from the separate reactants, their complex or an intermediate", "methods_and_checks": ["Each cluster is a free molecule, whose name gives the bond that breaks after a dash, or as atoms 1 and 2 of its SMILES, and one step's rate isn't a film's etch rate. The functionals' values are def2-TZVPD single points by PySCF 2.15.1, in SMD water unless another continuum is named, on B3LYP-D4's structures, which a learned potential proposed, and with B3LYP-D4's vibrations. Any CCSD(T) is Psi4 1.11's DLPNO, with MP2's correction to the basis limit and ωB97M-V's solvation. The separate reactants are the cluster alone, and the etchant with its waters, each at 1 mol/L but for water, which is pure. Every method's barrier is along the path whose top is the lowest found by ωB97M-V, though it may start from a minimum beside that path, and every method's highest free energy is on that same path, which needn't be the lowest by the other methods. These calculations missed their check against measurements. ωB97M-V's barriers are 13 kJ/mol (17%) off on average for molecules in water, and order 49 of 53 clearly different pairs rightly, but its differences are about as far off as the measured ones are large. Against films' etch rates it's 27 kJ/mol (30%) off for Si, Ge and their compounds, and 44 (54%) too low for metals' oxides. It orders only 24 of 35 clear pairs of films rightly, and wrongly makes nitride faster than silica in dilute HF, and Ge slower than Si in H₂O₂."], "members": [{"member": "Ge(GeH₃)₃–GeH₃", "note": "Direct.", "ωB97M-V": 175.0, "PBE0-D3(BJ)": 182.4, "r²SCAN-D4": 171.6, "LC-ωPBE-D3(BJ)": 188.6, "ωB97M-V in C-PCM": 193.1}, {"member": "Ge(OGeH₃)(GeH₃)₂–GeH₃", "note": "Direct.", "ωB97M-V": 139.9, "PBE0-D3(BJ)": 142.5, "r²SCAN-D4": 135.5, "LC-ωPBE-D3(BJ)": 155.7, "ωB97M-V in C-PCM": 159.5}, {"member": "Ge(OGeH₃)₂(GeH₃)–GeH₃", "note": "Associative. Its record lists a doubt.", "ωB97M-V": 123.8, "PBE0-D3(BJ)": 127.1, "r²SCAN-D4": 121.4, "LC-ωPBE-D3(BJ)": 143.7, "ωB97M-V in C-PCM": 147.0}, {"member": "Ge(OGeH₃)₃–GeH₃", "note": "Associative.", "ωB97M-V": 156.8, "PBE0-D3(BJ)": 157.5, "r²SCAN-D4": 150.2, "LC-ωPBE-D3(BJ)": 171.1, "ωB97M-V in C-PCM": 170.5}], "agreement": {"margin": 4.0, "all methods": {"on_each_member's_sign": {"agree": 4, "disagree": 0}, "on_each_pair's_order": {"agree": 6, "disagree": 0}}, "PBE0-D3(BJ) against ωB97M-V": {"on_each_member's_sign": {"agree": 4, "disagree": 0}, "on_each_pair's_order": {"agree": 6, "disagree": 0}, "mean_difference": 3.5, "mean_absolute_difference_as_percent_of_the_mean_size": 2.4, "mean_absolute_difference_in_changes_between_members_as_percent_of_their_mean_size": 12.2}, "r²SCAN-D4 against ωB97M-V": {"on_each_member's_sign": {"agree": 4, "disagree": 0}, "on_each_pair's_order": {"agree": 6, "disagree": 0}, "mean_difference": -4.2, "mean_absolute_difference_as_percent_of_the_mean_size": 2.8, "mean_absolute_difference_in_changes_between_members_as_percent_of_their_mean_size": 8.0}, "LC-ωPBE-D3(BJ) against ωB97M-V": {"on_each_member's_sign": {"agree": 4, "disagree": 0}, "on_each_pair's_order": {"agree": 6, "disagree": 0}, "mean_difference": 15.9, "mean_absolute_difference_as_percent_of_the_mean_size": 10.7, "mean_absolute_difference_in_changes_between_members_as_percent_of_their_mean_size": 12.0}, "ωB97M-V in C-PCM against ωB97M-V": {"on_each_member's_sign": {"agree": 4, "disagree": 0}, "on_each_pair's_order": {"agree": 6, "disagree": 0}, "mean_difference": 18.6, "mean_absolute_difference_as_percent_of_the_mean_size": 12.5, "mean_absolute_difference_in_changes_between_members_as_percent_of_their_mean_size": 17.6}}}, {"quantity": "the path's highest free energy above the separate reactants at 25 °C, in kJ/mol", "methods_and_checks": ["Each cluster is a free molecule, whose name gives the bond that breaks after a dash, or as atoms 1 and 2 of its SMILES, and one step's rate isn't a film's etch rate. The functionals' values are def2-TZVPD single points by PySCF 2.15.1, in SMD water unless another continuum is named, on B3LYP-D4's structures, which a learned potential proposed, and with B3LYP-D4's vibrations. Any CCSD(T) is Psi4 1.11's DLPNO, with MP2's correction to the basis limit and ωB97M-V's solvation. The separate reactants are the cluster alone, and the etchant with its waters, each at 1 mol/L but for water, which is pure. Every method's barrier is along the path whose top is the lowest found by ωB97M-V, though it may start from a minimum beside that path, and every method's highest free energy is on that same path, which needn't be the lowest by the other methods. These calculations missed their check against measurements. ωB97M-V's barriers are 13 kJ/mol (17%) off on average for molecules in water, and order 49 of 53 clearly different pairs rightly, but its differences are about as far off as the measured ones are large. Against films' etch rates it's 27 kJ/mol (30%) off for Si, Ge and their compounds, and 44 (54%) too low for metals' oxides. It orders only 24 of 35 clear pairs of films rightly, and wrongly makes nitride faster than silica in dilute HF, and Ge slower than Si in H₂O₂."], "members": [{"member": "Ge(GeH₃)₃–GeH₃", "ωB97M-V": 175.0, "PBE0-D3(BJ)": 182.4, "r²SCAN-D4": 171.6, "LC-ωPBE-D3(BJ)": 188.6, "ωB97M-V in C-PCM": 193.1}, {"member": "Ge(OGeH₃)(GeH₃)₂–GeH₃", "ωB97M-V": 139.9, "PBE0-D3(BJ)": 142.5, "r²SCAN-D4": 135.5, "LC-ωPBE-D3(BJ)": 155.7, "ωB97M-V in C-PCM": 159.5}, {"member": "Ge(OGeH₃)₂(GeH₃)–GeH₃", "ωB97M-V": 123.8, "PBE0-D3(BJ)": 127.1, "r²SCAN-D4": 121.4, "LC-ωPBE-D3(BJ)": 143.7, "ωB97M-V in C-PCM": 147.0}, {"member": "Ge(OGeH₃)₃–GeH₃", "ωB97M-V": 156.8, "PBE0-D3(BJ)": 157.5, "r²SCAN-D4": 150.2, "LC-ωPBE-D3(BJ)": 171.1, "ωB97M-V in C-PCM": 170.5}], "agreement": {"margin": 4.0, "all methods": {"on_each_member's_sign": {"agree": 4, "disagree": 0}, "on_each_pair's_order": {"agree": 6, "disagree": 0}}, "PBE0-D3(BJ) against ωB97M-V": {"on_each_member's_sign": {"agree": 4, "disagree": 0}, "on_each_pair's_order": {"agree": 6, "disagree": 0}, "mean_difference": 3.5, "mean_absolute_difference_as_percent_of_the_mean_size": 2.4, "mean_absolute_difference_in_changes_between_members_as_percent_of_their_mean_size": 12.2}, "r²SCAN-D4 against ωB97M-V": {"on_each_member's_sign": {"agree": 4, "disagree": 0}, "on_each_pair's_order": {"agree": 6, "disagree": 0}, "mean_difference": -4.2, "mean_absolute_difference_as_percent_of_the_mean_size": 2.8, "mean_absolute_difference_in_changes_between_members_as_percent_of_their_mean_size": 8.0}, "LC-ωPBE-D3(BJ) against ωB97M-V": {"on_each_member's_sign": {"agree": 4, "disagree": 0}, "on_each_pair's_order": {"agree": 6, "disagree": 0}, "mean_difference": 15.9, "mean_absolute_difference_as_percent_of_the_mean_size": 10.7, "mean_absolute_difference_in_changes_between_members_as_percent_of_their_mean_size": 12.0}, "ωB97M-V in C-PCM against ωB97M-V": {"on_each_member's_sign": {"agree": 4, "disagree": 0}, "on_each_pair's_order": {"agree": 6, "disagree": 0}, "mean_difference": 18.6, "mean_absolute_difference_as_percent_of_the_mean_size": 12.5, "mean_absolute_difference_in_changes_between_members_as_percent_of_their_mean_size": 17.6}}}, {"quantity": "the free energy of the whole reaction with the neutral reagent, between separate molecules with no explicit water at 25 °C, in kJ/mol", "methods_and_checks": ["Each cluster is a free molecule, whose name gives the bond that breaks after a dash, or as atoms 1 and 2 of its SMILES, and one step's rate isn't a film's etch rate. The functionals' values are def2-TZVPD single points by PySCF 2.15.1, in SMD water unless another continuum is named, on B3LYP-D4's structures, which a learned potential proposed, and with B3LYP-D4's vibrations. Any CCSD(T) is Psi4 1.11's DLPNO, with MP2's correction to the basis limit and ωB97M-V's solvation. The separate reactants are the cluster alone, and the etchant with its waters, each at 1 mol/L but for water, which is pure.", "Against eight measured equilibria, ωB97M-V's net reactions are 28 kJ/mol (109%) too favourable for the four in which HF replaces a borate's OH, and 6 (47%) off on average for the rest.", "Against the NBS tables (Wagman et al., J. Phys. Chem. Ref. Data 11, Suppl. 2, 1982), ωB97M-V in SMD hydrates a lone HF 14 kJ/mol (43%) too weakly, and a water 4 kJ/mol (16%) too strongly, which by itself makes the side with HF too high."], "members": [{"member": "Ge(GeH₃)₃–GeH₃", "ωB97M-V": -11.3, "PBE0-D3(BJ)": 4.4, "r²SCAN-D4": -10.9, "LC-ωPBE-D3(BJ)": -2.8, "ωB97M-V in C-PCM": -5.8}, {"member": "Ge(OGeH₃)(GeH₃)₂–GeH₃", "ωB97M-V": -48.7, "PBE0-D3(BJ)": -32.4, "r²SCAN-D4": -48.0, "LC-ωPBE-D3(BJ)": -41.0, "ωB97M-V in C-PCM": -44.9}, {"member": "Ge(OGeH₃)₂(GeH₃)–GeH₃", "ωB97M-V": -58.3, "PBE0-D3(BJ)": -42.8, "r²SCAN-D4": -57.6, "LC-ωPBE-D3(BJ)": -52.1, "ωB97M-V in C-PCM": -55.4}, {"member": "Ge(OGeH₃)₃–GeH₃", "ωB97M-V": -38.7, "PBE0-D3(BJ)": -27.2, "r²SCAN-D4": -41.0, "LC-ωPBE-D3(BJ)": -35.8, "ωB97M-V in C-PCM": -38.7}], "agreement": {"margin": 4.0, "all methods": {"on_each_member's_sign": {"agree": 3, "disagree": 1}, "on_each_pair's_order": {"agree": 6, "disagree": 0}}, "PBE0-D3(BJ) against ωB97M-V": {"on_each_member's_sign": {"agree": 3, "disagree": 1}, "on_each_pair's_order": {"agree": 6, "disagree": 0}, "mean_difference": 14.8, "mean_absolute_difference_as_percent_of_the_mean_size": 37.6, "mean_absolute_difference_in_changes_between_members_as_percent_of_their_mean_size": 9.7}, "r²SCAN-D4 against ωB97M-V": {"on_each_member's_sign": {"agree": 4, "disagree": 0}, "on_each_pair's_order": {"agree": 6, "disagree": 0}, "mean_difference": -0.125, "mean_absolute_difference_as_percent_of_the_mean_size": 2.6, "mean_absolute_difference_in_changes_between_members_as_percent_of_their_mean_size": 6.2}, "LC-ωPBE-D3(BJ) against ωB97M-V": {"on_each_member's_sign": {"agree": 3, "disagree": 0, "too_close_to_tell": 1}, "on_each_pair's_order": {"agree": 6, "disagree": 0}, "mean_difference": 6.33, "mean_absolute_difference_as_percent_of_the_mean_size": 16.1, "mean_absolute_difference_in_changes_between_members_as_percent_of_their_mean_size": 12.1}, "ωB97M-V in C-PCM against ωB97M-V": {"on_each_member's_sign": {"agree": 4, "disagree": 0}, "on_each_pair's_order": {"agree": 6, "disagree": 0}, "mean_difference": 3.05, "mean_absolute_difference_as_percent_of_the_mean_size": 7.8, "mean_absolute_difference_in_changes_between_members_as_percent_of_their_mean_size": 11.5}}}]}